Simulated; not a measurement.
{"material": "HfO2 with La on 6.25% of the cation sites and P on 6.25% of the cation sites, stress-free", "wanted": "its permittivity, stiffness and piezoelectric constants", "series": ["HfO2 with 2 La on cation sites and 2 X on cation sites, in a cell of 32 formula units, stress-free: the element X changes", "Fluorite oxides with 2 La on cation sites and 2 P on cation sites, in a cell of 32 formula units, stress-free: the host changes", "HfO2 with 2 X on cation sites and 2 P on cation sites, in a cell of 32 formula units, stress-free: the element X changes", "HfO2 with n La on cation sites and n P on cation sites, in a cell of 32 formula units, stress-free: the number n changes"], "method": "Plane-wave PAW DFT in our DFT code, at 0 K, in a neutral periodic cell of 32 formula units, Hf28La2P2O64, with a smooth cutoff centred at 570 eV (510 in HSE06). Structures were searched with the learned potential PET-MAD, and relaxed on the forces of r²SCAN+rVV10. The cations are in one fixed quasi-random arrangement. The search for the tetragonal phase leans against forms in which Hf and Zr lose their eighth bond, so such a form can lie lower. The cell's edges are relaxed and its angles held, but for the monoclinic one. Values in r²SCAN, PBEsol, LDA and HSE06 are each relaxed again in that functional, on its own lattice. Gaps are between the last filled and the first empty level on four k-points that include Γ, after a search for lower electronic states. Optical permittivities and Born charges are by perturbation theory, on k-points that our DFT code refines. The ions' harmonic response, the stiffness and the Berry phases are by finite differences on the k-point (¼, ¼, ¼), and in HSE06 on those four points.", "definitions": "Permittivities are relative and at fixed strain, stiffnesses are at fixed field, and piezoelectric constants are the proper ones. All are those of one domain, with no part from moving walls, hopping defects or a change of phase. Axes 1, 2 and 3 are x, y and z, which lie along or near each cell's a, b and c. In the polar phase a is the long axis, and c points along the polarisation as counted from the fluorite structure. The tetragonal phase has a cell like the fluorite's, and its fourfold axis is that of its largest shift, which is usually a. d33f is along c, with the plane across it clamped. A mean is a third of the trace. The effective polar frequency is that at which one vibration with all the Born charges' strength would give the ions' part of the permittivity. The shifts are means along axis 3, for a field or a strain along it, and linearity is tested only there. Coordinations are Hoppe's effective ones.", "known_errors": ["Mean errors of r²SCAN+rVV10 against measurements at room temperature, with marks that were set beforehand: monoclinic and polar fluorites' static permittivity, 17% on 4 values (mark 25%); bulk yttria-stabilised zirconia's static permittivity, 21% on 4 values (mark 20%) and 44% on 1 change with doping, which misses; doped tetragonal and cubic films' static permittivity, 41% on 6 values (mark 25%), which misses; yttria-stabilised zirconia's optical permittivity, 9% on 1 value (mark 10%).", "For HfO2 and its alloys alone, the sizes were off by these amounts: static permittivity −31 to +145% (8 values).", "For ZrO2 and its alloys alone, the sizes were off by these amounts: static permittivity −11 to +27% (6 values); optical permittivity +9% (1 value).", "Laboratories differ by up to about half on these permittivities. Stiffnesses, piezoelectric constants, strained films and uncompensated vacancies weren't checked against measurements.", "Against denser k-meshes, in one or two doped cells, the semilocal permittivities, stiffnesses and e33 moved by 0.2% at most, and the shears' e by under 2%, but the one k-point splits tetragonal HfO2's two equal principal values by up to 6%.", "In 16 polar cells VASP, along our DFT code's patterns of shifts, differed on average by 2.9% in the ions' part of ε33, 3.7% in e33 and 0.6% in C33.", "In 3 doped hafnias, the standard deviation between two or three quasi-random arrangements was 0 to 2% in the monoclinic phase's mean static permittivity, 1 to 5% in the polar one's, 18 to 39% in the tetragonal one's and 7 to 43% in e33.", "In 5 doped zirconias, the standard deviation between two or three quasi-random arrangements was 0 to 1% in the monoclinic phase's mean static permittivity, 1 to 10% in the polar one's, 2 to 7% in the tetragonal one's and 3 to 32% in e33."], "doubts": ["Some of these results are doubtful; see the notes after them."], "phases": {"polar orthorhombic (Pca2₁)": {"mean_static_permittivity": {"r²SCAN+rVV10": 29.3, "r²SCAN": 29.7}, "static_permittivity_11_22_33": {"r²SCAN+rVV10": [22.0, 28.7, 37.2], "r²SCAN": [22.1, 28.8, 38.1]}, "mean_optical_permittivity": {"r²SCAN+rVV10": 4.55, "r²SCAN": 4.52}, "e33_C_per_m2": {"r²SCAN+rVV10": -2.01, "r²SCAN": -2.07}, "e31_C_per_m2": {"r²SCAN+rVV10": -0.53, "r²SCAN": -2.09}, "e32_C_per_m2": {"r²SCAN+rVV10": -1.72, "r²SCAN": -1.9}, "e15_C_per_m2": {"r²SCAN+rVV10": 0.28, "r²SCAN": 0.21}, "e24_C_per_m2": {"r²SCAN+rVV10": 0.11, "r²SCAN": -0.08}, "d33_pm_per_V": {"r²SCAN+rVV10": -5.5, "r²SCAN": -3.6}, "d31_pm_per_V": {"r²SCAN+rVV10": 3.8, "r²SCAN": -5.9}, "d32_pm_per_V": {"r²SCAN+rVV10": -5.3, "r²SCAN": -3.7}, "d15_pm_per_V": {"r²SCAN+rVV10": 6.8, "r²SCAN": 7.5}, "d24_pm_per_V": {"r²SCAN+rVV10": 1.1, "r²SCAN": -3.9}, "d33f_pm_per_V": {"r²SCAN+rVV10": -6.04, "r²SCAN": -6.48}, "C11_C22_C33_GPa": {"r²SCAN+rVV10": [265, 322, 340], "r²SCAN": [206, 311, 325]}, "C23_C13_C12_GPa": {"r²SCAN+rVV10": [123, 115, 120], "r²SCAN": [116, 80, 92]}, "C44_C55_C66_GPa": {"r²SCAN+rVV10": [63, 45, 79], "r²SCAN": [58, 36, 74]}, "Hill_bulk_and_shear_moduli_GPa": {"r²SCAN+rVV10": [181, 71], "r²SCAN": [152, 65]}, "gap_eV": {"r²SCAN+rVV10": 4.7, "r²SCAN": 4.76}, "lattice_constants_A": {"r²SCAN+rVV10": [5.278, 5.078, 5.12], "r²SCAN": [5.308, 5.092, 5.134]}, "no_value": {"PBEsol": "It distorted past our own limits for counting it as that phase, or changed its variant. It ended 0.33 Å rms from the pure polar phase, with 6 atoms over 0.7 Å from its sites, and 26% of the way to the tetragonal phase.", "LDA": "It distorted past our own limits for counting it as that phase, or changed its variant. It ended 0.33 Å rms from the pure polar phase, with 6 atoms over 0.7 Å from its sites, and 26% of the way to the tetragonal phase.", "HSE06": "It distorted past our own limits for counting it as that phase, or changed its variant. It ended 0.35 Å rms from the pure polar phase, with 7 atoms over 0.7 Å from its sites, and 32% of the way to the Pbcn phase."}, "what_explains_them_in_r²SCAN+rVV10": {"volume_per_cation_site_A3": 34.31, "density_g_per_cm3": 9.622, "by_element": {"La": {"coordination": 6.7, "bond_A": 2.392, "bader_charge_e": 2.16, "mean_born_charge_e": 4.3, "shift_against_O_pm_per_MV_per_cm": 1.97, "shift_against_O_pm_per_percent_of_strain": -2.26}, "Hf": {"coordination": 6.3, "bond_A": 2.118, "bader_charge_e": 2.73, "mean_born_charge_e": 5.17, "shift_against_O_pm_per_MV_per_cm": 1.62, "shift_against_O_pm_per_percent_of_strain": -1.33}, "P": {"coordination": 4.0, "bond_A": 1.553, "bader_charge_e": 3.86, "mean_born_charge_e": 3.97, "shift_against_O_pm_per_MV_per_cm": -0.55, "shift_against_O_pm_per_percent_of_strain": -0.04}, "O": {"coordination": 2.9, "bond_A": 2.049, "bader_charge_e": -1.38, "mean_born_charge_e": -2.52}}, "largest_shear_stress_that_the_held_shape_leaves_GPa": 2.2, "anions'_mean_polar_shift_A": 0.206, "effective_polar_frequency_per_cm": 246, "ions'_part_of_the_permittivity_33": {"linear": 32.6, "between fields of ±1 MV/cm": 33.3}, "with_the_ions_clamped": {"e33_C_per_m2": 0.44, "C33_GPa": 447}, "ions'_part_of_e33_C_per_m2": {"linear": -2.45, "between strains of ±0.5%": -2.46}}}, "tetragonal (P4₂/nmc)": {"mean_static_permittivity": {"r²SCAN+rVV10": 59.2, "r²SCAN": 48.0, "PBEsol": 76.3, "LDA": 43.6, "HSE06": 30.8}, "static_permittivity's_principal_values": {"r²SCAN+rVV10": [24.5, 60.1, 93.0], "r²SCAN": [24.7, 49.5, 69.7], "PBEsol": [25.6, 48.7, 154.6], "LDA": [24.8, 44.7, 61.2], "HSE06": [21.9, 30.6, 39.7]}, "mean_optical_permittivity": {"r²SCAN+rVV10": 4.6, "r²SCAN": 4.57, "PBEsol": 4.99, "LDA": 5.01, "HSE06": 4.29}, "gap_eV": {"r²SCAN+rVV10": 4.91, "r²SCAN": 4.93, "PBEsol": 4.39, "LDA": 4.37, "HSE06": 6.08}, "lattice_constants_A": {"r²SCAN+rVV10": [5.196, 5.108, 5.087], "r²SCAN": [5.216, 5.122, 5.099], "PBEsol": [5.19, 5.109, 5.084], "LDA": [5.134, 5.065, 5.042], "HSE06": [5.207, 5.123, 5.114]}, "share_of_Hf_and_Zr_with_eight_bonds_of_those_that_vacancies_allow": {"r²SCAN+rVV10": 0.54, "r²SCAN": 0.43, "PBEsol": 0.57, "LDA": 0.57, "HSE06": 0.21}, "no_value": {"r²SCAN+rVV10": "It's unstable against some strain, so nothing that rests on its stiffness is given."}, "what_explains_them_in_r²SCAN+rVV10": {"volume_per_cation_site_A3": 33.75, "density_g_per_cm3": 9.78, "by_element": {"La": {"coordination": 7.7, "bond_A": 2.423, "bader_charge_e": 2.17, "mean_born_charge_e": 4.26, "shift_against_O_pm_per_MV_per_cm": 2.56}, "Hf": {"coordination": 6.3, "bond_A": 2.123, "bader_charge_e": 2.73, "mean_born_charge_e": 5.22, "shift_against_O_pm_per_MV_per_cm": 2.98}, "P": {"coordination": 4.0, "bond_A": 1.558, "bader_charge_e": 3.88, "mean_born_charge_e": 4.08, "shift_against_O_pm_per_MV_per_cm": -1.45}, "O": {"coordination": 2.9, "bond_A": 2.057, "bader_charge_e": -1.39, "mean_born_charge_e": -2.55}}, "largest_shear_stress_that_the_held_shape_leaves_GPa": 0.9, "anions'_mean_tetragonal_shift_along_a_b_c_A": [0.29, 0.15, 0.04], "effective_polar_frequency_per_cm": 167, "ions'_part_of_the_permittivity_33": {"linear": 66.6, "between fields of ±1 MV/cm": 62.2}}}, "monoclinic (P2₁/c)": {"mean_static_permittivity": {"r²SCAN+rVV10": 18.3, "r²SCAN": 19.4, "PBEsol": 19.2, "LDA": 17.9, "HSE06": 17.6}, "static_permittivity's_principal_values": {"r²SCAN+rVV10": [15.3, 17.5, 21.9], "r²SCAN": [15.8, 18.0, 24.3], "PBEsol": [16.1, 18.2, 23.2], "LDA": [15.3, 17.4, 20.9], "HSE06": [15.3, 17.6, 20.0]}, "mean_optical_permittivity": {"r²SCAN+rVV10": 4.43, "r²SCAN": 4.39, "PBEsol": 4.79, "LDA": 4.83, "HSE06": 4.11}, "Hill_bulk_and_shear_moduli_GPa": {"r²SCAN+rVV10": [179, 81]}, "gap_eV": {"r²SCAN+rVV10": 4.24, "r²SCAN": 4.31, "PBEsol": 3.73, "LDA": 3.65, "HSE06": 5.61}, "lattice_constants_A": {"r²SCAN+rVV10": [5.358, 5.165, 5.165], "r²SCAN": [5.381, 5.189, 5.171], "PBEsol": [5.358, 5.168, 5.167], "LDA": [5.304, 5.113, 5.13], "HSE06": [5.382, 5.222, 5.172]}, "what_explains_them_in_r²SCAN+rVV10": {"angles_deg": [90.0, 90.0, 99.2], "volume_per_cation_site_A3": 35.28, "density_g_per_cm3": 9.357, "by_element": {"La": {"coordination": 6.1, "bond_A": 2.359, "bader_charge_e": 2.15, "mean_born_charge_e": 4.3, "shift_against_O_pm_per_MV_per_cm": 0.61}, "Hf": {"coordination": 6.4, "bond_A": 2.118, "bader_charge_e": 2.72, "mean_born_charge_e": 5.12, "shift_against_O_pm_per_MV_per_cm": 0.59}, "P": {"coordination": 4.0, "bond_A": 1.552, "bader_charge_e": 3.86, "mean_born_charge_e": 4.07, "shift_against_O_pm_per_MV_per_cm": 0.0}, "O": {"coordination": 2.9, "bond_A": 2.05, "bader_charge_e": -1.38, "mean_born_charge_e": -2.5}}, "largest_shear_stress_that_the_held_shape_leaves_GPa": 3.4, "effective_polar_frequency_per_cm": 326, "ions'_part_of_the_permittivity_33": {"linear": 13.8, "between fields of ±1 MV/cm": 13.8}}}}, "changes": {"from": "HfO2, stress-free", "the polar phase's mean static permittivity": {"r²SCAN+rVV10": 8.4, "r²SCAN": 8.1, "methods_agree_on_the_sign": "yes"}, "the polar phase's e33, in C/m²": {"r²SCAN+rVV10": -0.61, "r²SCAN": -0.8, "methods_agree_on_the_sign": "yes"}, "the polar phase's d33 with its plane clamped, in pm/V": {"r²SCAN+rVV10": -2.62, "r²SCAN": -3.38, "methods_agree_on_the_sign": "yes"}, "the tetragonal phase's mean static permittivity": {"r²SCAN+rVV10": -20.4, "r²SCAN": -74.1, "PBEsol": -9.1, "LDA": -12.6, "HSE06": -50.5, "methods_agree_on_the_sign": "yes"}, "the monoclinic phase's mean static permittivity": {"r²SCAN+rVV10": 1.0, "r²SCAN": 1.8, "PBEsol": 1.0, "LDA": 0.4, "HSE06": 0.6, "methods_agree_on_the_sign": "yes"}}, "r²SCAN+rVV10_structure_of_the_polar_phase": {"cell_A": [[10.557, 0.0, 0.0], [0.0, 10.156, 0.0], [0.0, 0.0, 10.24]], "fractional_positions": {"La": "0.9927 0.0031 0.9903; 0.4903 0.4921 0.4867", "Hf": "0.9839 0.9899 0.5090; 0.0151 0.7508 0.7395; 0.0173 0.7558 0.2507; 0.9873 0.4782 0.0091; 0.9720 0.4875 0.4991; 0.0167 0.2600 0.7564; 0.0130 0.2413 0.2498; 0.7605 0.9829 0.7553; 0.7739 0.9844 0.2507; 0.7365 0.7577 0.0016; 0.7224 0.7781 0.4979; 0.7655 0.5086 0.2386; 0.7343 0.2631 0.0096; 0.7465 0.2536 0.5251; 0.4933 0.9920 0.9915; 0.4784 0.9978 0.5092; 0.4981 0.7511 0.7448; 0.5159 0.7659 0.2419; 0.4884 0.4829 0.0074; 0.4968 0.2548 0.7605; 0.2570 0.9925 0.7497; 0.2633 0.0016 0.2369; 0.2314 0.7528 0.9934; 0.2310 0.7595 0.4943; 0.2638 0.4894 0.7530; 0.2658 0.5035 0.2363; 0.2424 0.2649 0.0137; 0.2253 0.2621 0.5052", "P": "0.7648 0.5449 0.7160; 0.5566 0.1970 0.2779", "O": "0.8603 0.8355 0.8645; 0.8762 0.8511 0.6233; 0.8636 0.8565 0.3756; 0.8762 0.8478 0.1301; 0.8988 0.5509 0.7844; 0.8033 0.6031 0.5790; 0.9292 0.5951 0.3245; 0.8296 0.5945 0.0588; 0.8854 0.3217 0.9046; 0.8998 0.3347 0.6149; 0.8018 0.3937 0.3972; 0.8925 0.3683 0.1501; 0.9162 0.0894 0.7954; 0.8118 0.0799 0.5740; 0.9241 0.0992 0.3482; 0.8313 0.1186 0.1141; 0.6083 0.8617 0.8716; 0.6242 0.9155 0.6234; 0.6114 0.8978 0.3717; 0.6419 0.9030 0.1175; 0.6827 0.6354 0.8019; 0.5664 0.6853 0.5732; 0.6722 0.6554 0.3332; 0.5774 0.6589 0.0756; 0.5949 0.3536 0.8932; 0.6852 0.4218 0.6719; 0.5559 0.3364 0.3267; 0.6502 0.4141 0.1121; 0.6657 0.1101 0.8842; 0.5753 0.1835 0.5902; 0.6791 0.1426 0.3476; 0.5751 0.1636 0.1320; 0.3611 0.8596 0.8746; 0.3790 0.8652 0.6257; 0.3598 0.8792 0.3761; 0.3959 0.8644 0.1210; 0.4325 0.5875 0.8280; 0.3129 0.6129 0.5960; 0.4199 0.6131 0.3051; 0.3243 0.5986 0.0622; 0.3584 0.3555 0.8779; 0.3771 0.3533 0.6361; 0.3112 0.3929 0.3884; 0.3780 0.3661 0.1243; 0.4245 0.0880 0.8239; 0.3255 0.1006 0.5814; 0.4450 0.1129 0.3301; 0.3389 0.0960 0.0713; 0.1210 0.8764 0.8593; 0.1299 0.8836 0.6231; 0.1055 0.8928 0.3745; 0.1496 0.8779 0.1294; 0.1576 0.6405 0.8298; 0.0593 0.6543 0.5687; 0.1751 0.6550 0.3299; 0.0714 0.6504 0.0779; 0.1190 0.3899 0.8837; 0.1315 0.3956 0.6324; 0.0690 0.3628 0.3913; 0.1304 0.3933 0.1329; 0.1694 0.1448 0.8472; 0.0777 0.1431 0.5927; 0.1875 0.1491 0.3417; 0.1083 0.1465 0.1118"}}, "notes_on_the_results": {"doubts": ["In r²SCAN+rVV10 the polar cell lies 25% of the way from the pure phase to the tetragonal phase, so its piezoelectric constants can be far from an undistorted one's.", "In every method the tetragonal cell has distorted with the cell's own period, and only 21 to 57% of the Hf and Zr that could have eight bonds keep them. That can halve its permittivity.", "In r²SCAN+rVV10 the tetragonal cell would deform if it were wholly free, so its permittivity is only that of a held cell. The other methods weren't tested for that.", "The methods disagree widely on the tetragonal phase's mean static permittivity: from 30.8 to 76.3."]}, "run_times": ["one phase's search with PET-MAD, and its r²SCAN+rVV10 relaxations in our DFT code, 6 runs (96 atoms): 290 to 718 s each on 8 vCPUs (AMD EPYC, Intel Xeon).", "r²SCAN+rVV10 relaxations and responses to fields and strains, for 3 phases, in our DFT code (96 atoms): 5,817 s on 16 vCPUs (AMD EPYC).", "the phases relaxed again in r²SCAN, in our DFT code, with steps from PET-MAD (96 atoms): 619 s on 8 vCPUs (Intel Xeon).", "r²SCAN relaxations and responses to fields and strains, for 3 phases, in our DFT code (96 atoms): 1,883 s on 16 vCPUs (AMD EPYC).", "the phases relaxed again in PBEsol, in our DFT code, with steps from PET-MAD (96 atoms): 540 s on 8 vCPUs (Intel Xeon).", "PBEsol relaxations and responses to fields and strains, for 2 phases, in our DFT code (96 atoms): 1,035 s on 16 vCPUs (AMD EPYC).", "the phases relaxed again in LDA, in our DFT code, with steps from PET-MAD (96 atoms): 187 s on 8 vCPUs (Intel Xeon).", "LDA relaxations and responses to fields and strains, for 3 phases, in our DFT code (96 atoms): 1,458 s on 16 vCPUs (AMD EPYC).", "HSE06 relaxations and responses to fields and strains, for 3 phases, in our DFT code (96 atoms): 662 s on one H100."]}